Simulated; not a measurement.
{"formula": "Cs5PmO4", "space_group": "Pmmn", "property": "refractive index and optical absorption", "method": {"name": "r²SCAN+rVV10 by independent particles, moved to HSE06's gap, without excitons, local fields, phonons or spin–orbit coupling", "program": "our DFT code", "known_error": "We have no test with 4f electrons held in the core, and in our tests on 54 other crystals with direct gaps over 1.2 eV, it missed the refractive index measured below the gap by 3% on average."}, "notes": ["The 4f electrons of Pm are held in the core, so every transition from or to them is missing, and the real crystal can absorb light below these onsets.", "The onsets share the error of HSE06's gap. In our tests on six semiconductors with 4f electrons in the core, HSE06's gap was narrower than the measured one, mostly an edge of absorption, by 0.35 eV on average and by up to 0.6.", "The remaining notes are on the crystal's structure and ground state.", "Pm is calculated as trivalent, with its 4f electrons held in the core, so their moment and levels are left out. Its PAW file is pslibrary's, regenerated with an added f projector that was set by agreement with VASP.", "The gap in r²SCAN+rVV10 is typically 20 to 30% too narrow, by our tests."], "structure": {"origin_choice": 2, "cell": {"a": 8.492, "b": 9.791, "c": 6.918}, "sites": [["Cs", "2a", 0.25, 0.25, 0.1607], ["Cs", "8g", 0.0128, 0.5634, 0.2584], ["Pm", "2b", 0.25, 0.75, 0.7814], ["O", "4e", 0.25, 0.5574, 0.9588], ["O", "4f", 0.5264, 0.25, 0.3894]], "relaxed_in": "r²SCAN+rVV10", "starting_structure": "a calculated one from the Alexandria database"}, "values": {"refractive_index_at_long_wavelengths": 1.83, "electronic_permittivity": 3.34, "refractive_index_at_589_nm": 1.88, "refractive_index_at_589_nm_by_polarisation": {"along a": 1.9, "along b": 1.86, "along c": 1.87}, "birefringence_at_long_wavelengths": 0.032, "birefringence_at_589_nm": 0.041, "abbe_number": 23, "onset_of_direct_absorption_at_1_per_μm_eV": 3.87, "onset_above_band_gap_eV": 0.98, "onset_of_direct_absorption_at_10_per_μm_eV": 4.54, "direct_absorption_at_589_nm_per_μm": 0, "efficiency_of_an_ideal_solar_cell_0.5_μm_thick_by_direct_absorption_percent": 0.6}, "ground_state": {"method": "r²SCAN+rVV10", "program": "our DFT code", "energy_above_hull_meV_per_atom": 42, "magnetic_order_without_4f_moments": "none"}, "notes_on_the_results": {"notes": ["Every transition is moved up by 0.96 eV, which makes the least direct gap 2.89 eV, as in HSE06. That is also its band gap.", "The transition across r²SCAN+rVV10's least direct gap, at Γ, is forbidden or nearly so: its Kane energy 2|p|²/m is under 0.01 eV. The first transition at that point whose mean Kane energy is 1 eV or more lies 1.28 eV higher.", "Direct absorption that is under 1 per μm, but can still matter in a thick piece, begins at the least direct gap of 2.89 eV.", "Some polarisation reaches 1 per μm at 3.77 eV, and at 4.07 eV all of them do, a spread of 0.30 eV. By axis, it is first reached at 3.77 eV along a, 4.07 eV along b and 3.83 eV along c.", "Up to 10 eV, the mean ε₂, smoothed by 0.1 eV, has peaks of 3.6 at 5.8 eV, 2.4 at 7.8 eV and 2.4 at 8.6 eV.", "Sunlight (AM1.5G) offers 2.5 mA/cm² above the band gap of 2.89 eV, of which a film 500 nm thick on a mirror, with no reflection at its front, absorbs 0.3. With only the radiative loss of a perfect absorber with that gap, a film's efficiency would be 0.6%.", "The remaining notes are on the crystal's structure and ground state.", "Another structure of this formula, one built by analogy with a form of Cs₅YO₄, in space group P2_1/c, lies 20 meV per atom below the crystal."]}, "run_times": {"this_property": ["Our DFT code, HSE06 single point with band energies (20 atoms, 24 k-points, bands at 4 k-points): 93 s on 32 vCPUs (AMD EPYC).", "Our DFT code, r²SCAN+rVV10 single point with independent-particle optics (20 atoms, 36 k-points, 192 bands, k·p interpolation between the k-points): 47 s on 4 vCPUs (AMD EPYC).", "Our DFT code, r²SCAN+rVV10 single point with independent-particle optics (20 atoms, 36 k-points, 1 k-point for the optics, 47 empty bands): 25 s on 4 vCPUs (AMD EPYC).", "Together these used 54 vCPU-minutes."]}}